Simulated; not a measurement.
{"formula": "MoNi15Zn4", "space_group": "P4/mmm", "property": "orbital make-up of the electronic states", "method": {"name": "r²SCAN, with Löwdin's projections of the states", "program": "our DFT code", "known_error": "In our tests on 61 crystals, our DFT code and VASP agreed within 0.05 eV on a centre and 1 point on a share nine times in ten, but another choice of orbitals often changes a share by 10 to 60% of itself, and typically moves a centre by 0.1 eV, or by 0.3 for an early metal's d and 0.7 for a metal's p."}, "notes": ["Our DFT code projects the states on free atoms' orbitals, made orthogonal by Löwdin's method, and our own script averages over energy, so counts and shares are approximate.", "A shell's centre is the mean energy of the middle 80% of its filled states, over all its element's atoms, and its marks are the means around their 10% and 90% points. Its count includes its share of the bonds, so a formally empty shell has one too.", "In our tests against measurement (in arXiv:1505.05245 and arXiv:2007.11150), r²SCAN put the d states of Zn and Cd 1.6 to 3.2 eV too high.", "Energies are from the Fermi level, and states are counted down to −12 eV, or −17 for Mo 4d and Zn 3d. A shell may have gaps between its marks, so its centre is a mean and needn't be a level. Weight in a distant band can pull a mark far out, and the centre too.", "Densities of states are of both spins, and are converged to about 5%, except beside narrow peaks and in dips. Those at the Fermi level are averaged over about 0.1 eV, so beside a steep edge they take in its tail.", "The rest of the states lies in shells that aren't named, such as most elements' outer s, or in no orbital, as between the atoms. Most metals' empty p shells aren't projected on, so their neighbours' counts and shares take in part of that weight.", "The remaining notes are on the crystal's structure and ground state.", "r²SCAN can give a metal moments that are too large, or that the real one lacks, and can choose the wrong order."], "caution": "The crystal's structure or ground state is in some doubt; see the notes after the results.", "values": {"filled_shells": {"Mo 4d": {"electrons_per_atom": 5.4, "centre_eV": -3.77, "lower_mark_eV": -5.6, "upper_mark_eV": -1.1}, "Ni 3d": {"electrons_per_atom": 8.9, "centre_eV": -2.0, "lower_mark_eV": -3.8, "upper_mark_eV": -0.6}, "Zn 3d": {"electrons_per_atom": 10.0, "centre_eV": -7.28, "lower_mark_eV": -7.5, "upper_mark_eV": -6.5}}, "states_at_the_fermi_level_per_eV_per_atom": 0.61, "mean_states_per_eV_per_atom_in_ranges_from_the_fermi_level": {"−1.5 to 0 eV": 1.83, "−0.3 to 0 eV": 0.62, "0 to 0.3 eV": 0.63, "0 to 1.5 eV": 0.58}, "shares_at_the_fermi_level_percent": {"Ni 3d": 78, "Mo 4d": 6, "Zn 3d": 1, "the rest": 16}, "states_at_the_fermi_level_per_eV_per_atom_of_its_element": {"Mo 4d": 0.68, "Ni 3d": 0.63, "Zn 3d": 0.018}}, "structure": {"cell": {"a": 3.549, "c": 17.656}, "sites": [["Mo", "1a", 0, 0, 0], ["Ni", "1c", 0.5, 0.5, 0], ["Ni", "2e", 0, 0.5, 0.5], ["Ni", "2h", 0.5, 0.5, 0.2012], ["Ni", "2h", 0.5, 0.5, 0.4004], ["Ni", "4i", 0, 0.5, 0.1004], ["Ni", "4i", 0, 0.5, 0.3011], ["Zn", "2g", 0, 0, 0.2027], ["Zn", "2g", 0, 0, 0.4007]], "relaxed_in": "r²SCAN", "starting_structure": "a calculated one from the Alexandria database"}, "ground_state": {"method": "r²SCAN", "program": "our DFT code", "energy_above_hull_meV_per_atom": 13, "magnetic_order": "antiferromagnetic", "kind_of_order_is_decided_in_this_method": false}, "notes_on_the_results": {"notes": ["Within 1.5 eV of the Fermi level the density of states, per eV and atom and averaged over about 0.1 eV, is highest (2.76) at −1.30 eV. Within 1.5 eV of the Fermi level it is lowest (0.36) at the upper end of that range.", "The remaining notes are on the crystal's structure and ground state.", "The magnetic order is undecided, since the lowest states are too close to rank with confidence."]}, "run_times": {"this_property": ["Our DFT code, r²SCAN single point with density of states (40 atoms, 300 k-points, 1,083-point k-mesh for the density of states, spin-polarised): 22 min on 16 vCPUs (Intel Xeon)."]}}